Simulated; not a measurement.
{"formula": "BaScReO6", "space_group": "P312", "property": "effective masses", "method": {"name": "r²SCAN without spin–orbit coupling or phonons, as the bare bands' conductivity masses, averaged over each edge's carriers at 300 K", "program": "The DFT code and BoltzTraP2 26.3.1", "known_error": "In our tests against HSE06 with spin–orbit coupling, r²SCAN's mean masses were 8% off for the electrons of 12 semiconductors and 13% off for the holes of nine, which were mostly too light."}, "notes": ["A carrier's mass is the harmonic mean over directions.", "The distance to the next band is the least at one k-point, among the states within 0.1 eV of the edge.", "Spin–orbit coupling on its heavy atoms can change the masses markedly.", "The remaining notes are on the crystal's structure and ground state.", "The gap in r²SCAN is typically 20 to 30% too narrow, by our tests."], "structure": {"cell": {"a": 5.344, "c": 5.622}, "sites": [["Ba", "1a", 0, 0, 0], ["Sc", "1d", "1/3", "2/3", 0.5], ["Re", "1f", "2/3", "1/3", 0.5], ["O", "6l", 0.4032, 0.029, 0.6935]], "relaxed_in": "r²SCAN", "starting_structure": "a calculated one from the Alexandria database"}, "values": {"electron_mass_mₑ": 2.1, "electron_masses_by_direction_mₑ": {"in the ab plane": 2.5, "along c": 1.6}, "electron_density_of_states_mass_mₑ": 2.0, "effective_density_of_conduction_states_at_300_K_per_cm3": 6.9e+19, "conduction_bottom_at": "Γ", "distance_to_the_next_conduction_band_eV": 0.34, "hole_mass_mₑ": 1.5, "hole_masses_by_direction_mₑ": {"in the ab plane": 1.5, "along c": 1.6}, "hole_density_of_states_mass_mₑ": 1.5, "effective_density_of_valence_states_at_300_K_per_cm3": 4.5e+19, "valence_top_at": "Γ", "distance_to_the_next_valence_band_eV": 0.22}, "ground_state": {"method": "r²SCAN", "program": "dft", "energy_above_hull_meV_per_atom": 66, "magnetic_order": "none"}, "run_times": {"this_property": ["r²SCAN single point with band energies, 2 runs (9 atoms, 81 k-points): 12 s (bands at 104 k-points) and 15 s (bands at 65 k-points) on 4 vCPUs.", "r²SCAN single point with band energies, 2 runs (9 atoms, 81 k-points, bands at 320 k-points): 15 to 17 s each on 16 vCPUs (Intel Xeon).", "BoltzTraP2, band interpolation and Boltzmann transport (9 atoms, 5 bands, 145 irreducible k-points): 4 s on 4 vCPUs (AMD EPYC).", "Together these used 11 vCPU-minutes."]}}